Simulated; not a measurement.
{"formula": "DyAgTe2", "space_group": "P-42_1m", "property": "band gap under pressure", "method": {"name": "r²SCAN+rVV10, from cells of slightly less and more volume with the shape and atoms relaxed, at 0 K", "program": "our DFT code", "known_error": "In our tests of r²SCAN on nine mostly stiff crystals without moments, the gap's dE/d ln V was on average 1.0 eV from the measured one and its dE/dP 7 meV per GPa, though a soft crystal's error per GPa can be many times that; none of those tests used our PAW files with 4f in the core."}, "notes": ["With 4f held in the core, the band edges are those of the other electrons, and the real crystal may have a 4f level between them.", "The slopes leave out spin–orbit coupling, which can change them.", "The remaining notes are on the crystal's structure and ground state.", "Dy is calculated as trivalent, with its 4f electrons held in the core, so their moment and levels are left out. Its PAW file is pslibrary's, regenerated with an added f projector that was set by agreement with VASP.", "r²SCAN+rVV10 puts Cu's and Ag's filled d levels too high, so such a compound's gap is typically 0.6 to 1.1 eV too narrow, and can close.", "The ground state's values with spin–orbit coupling are our DFT code's without it, plus the changes that VASP finds in r²SCAN, since our DFT code can't add it with our PAW files that hold 4f electrons in the core."], "caution": "The crystal's structure or ground state is in some doubt; see the notes after the results.", "structure": {"cell": {"a": 7.088, "c": 4.623}, "sites": [["Ag", "2a", 0, 0, 0], ["Dy", "2c", 0, 0.5, 0.1953], ["Te", "4e", 0.203, 0.703, 0.7096]], "relaxed_in": "r²SCAN+rVV10", "starting_structure": "a calculated one from the Materials Project"}, "values": {"gap_slope_with_pressure_meV_per_GPa": -27.2, "gap_slope_with_log_volume_eV": 1.31, "least_direct_gap_slope_with_log_volume_eV": 1.07, "hydrostatic_bulk_modulus_GPa": 48.1}, "ground_state": {"method": "r²SCAN+rVV10", "program": "our DFT code", "energy_above_hull_meV_per_atom": 0, "band_gap_eV": 1.05, "band_gap_with_spin_orbit_eV": 0.98, "magnetic_order_without_4f_moments": "none"}, "notes_on_the_results": {"notes": ["With 2% less and more volume (steps of 0.02 in ln V), and the shape and atoms relaxed, the pressure changes by +1.00 and −0.93 GPa, which is a bulk modulus of 48.1 GPa. Each 1% of volume changes a by 0.33% and c by 0.34%.", "The r²SCAN+rVV10 gap changes by −28 meV when squeezed and by +24 meV when stretched, so dE/d ln V is 1.31 eV and dE/dP is −27.2 meV per GPa.", "The least direct gap changes by −24 meV when squeezed and by +19 meV when stretched, so its dE/d ln V is 1.07 eV and its dE/dP is −22.3 meV per GPa.", "The remaining notes are on the crystal's structure and ground state.", "Learned potentials relaxed some other structures of this formula and put them higher, and DFT didn't calculate them, so one may still be lower."]}, "run_times": {"this_property": ["Our DFT code, r²SCAN+rVV10 relaxation in a fixed cell, 5 runs (8 atoms, 160 k-points): from 9 s (1 step) to 14 s (4 steps) on 16 vCPUs (AMD EPYC), summing to 58 s.", "Our DFT code, r²SCAN+rVV10 single point with band energies, 3 runs (8 atoms, 48 k-points): from 13 s to 18 s (both of those: bands at 33 k-points) on 4 vCPUs (AMD EPYC), summing to 48 s.", "Together these used 19 vCPU-minutes."]}}